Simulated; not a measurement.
{"formula": "Ga2GeSe", "space_group": "I-42d", "property": "point defect", "of": {"defect": "Ge vacancy"}, "method": {"name": "r²SCAN supercell at one k-point, searched from several starting structures in PBEsol, corrected for its size, and set against HSE06's band edges", "program": "VASP 6.6.1, with our DFT code for the band edges and the permittivity, and pydefect 0.10.1 for the correction", "known_error": "Seven anion vacancies' levels were 0.6 eV from measured ones on average; formation energies were 0.5 eV off for Schottky and Frenkel pairs, nearly all in halides, and a like calculation of neutral oxygen vacancies was 0.8 eV off."}, "notes": ["Charges from +4 to −2 were calculated, in a supercell of 48 atoms whose images lie 10.7 Å apart. There, at one mean-value k-point, away from Γ, VASP relaxed 19 defect structures with PBEsol, and then, with r²SCAN, the best at each charge that the defect held. A relaxation stops, often at its first step in the second functional, once it is predicted to gain under 4 meV more in the first or 8 meV in the second, and that gain is counted. One that runs out of steps may have up to 50 meV left. The size correction (after Kumagai and Oba) uses a static permittivity of 15.5 to 16.4 by axis."], "caution": "Some of these results are doubtful; see the notes after them.", "values": {"host_band_gap_eV": 1.2, "stable_charges": [2, 0, -2], "further_charges_may_be_stable": true, "transition_levels": [{"charges": "+2/0", "above_valence_band_eV": 0.18, "below_conduction_band_eV": 1.02}, {"charges": "0/-2", "above_valence_band_eV": 0.57, "below_conduction_band_eV": 0.63}], "formation_energy_with_fermi_level_at_valence_band_top_eV": {"+2": 1.8, "+1": 2.11, "0": 2.16, "-1": 2.88, "-2": 3.3}, "formation_energy_with_fermi_level_in_mid_gap_eV": 2.1, "growth_for_these_energies": {"favours_the_defect": "most", "chemical_potentials_from_elements_at_0_K_eV": {"Ge": -0.03}, "in_equilibrium_with": ["elemental Ga", "solid GaSe from the Materials Project"]}, "opposite_growth": {"chemical_potentials_from_elements_at_0_K_eV": {"Ge": 0.0}, "in_equilibrium_with": ["elemental Ge"], "adds_to_formation_energy_eV": 0.02}, "capture_of_a_carrier": {"charge_before": -1, "captures": "hole", "zero_phonon_line_eV": 0.72, "relaxation_energy_eV": 0.33, "mean_phonon_energy_meV": 8, "huang_rhys_factor": 39.4, "classical_barrier_to_nonradiative_capture_eV": 0.12, "emission_peak_if_radiative_eV": 0.4, "emission_width_at_300_K_eV": 0.31}}, "structure": {"cell": {"a": 5.728, "c": 11.579}, "sites": [["Ga", "8d", 0.2283, 0.25, 0.125], ["Ge", "4a", 0, 0, 0], ["Se", "4b", 0, 0, 0.5]], "relaxed_in": "r²SCAN", "starting_structure": "a calculated one from the Alexandria database"}, "ground_state": {"method": "r²SCAN", "program": "our DFT code", "energy_above_hull_meV_per_atom": 0, "magnetic_order": "none"}, "notes_on_the_results": {"notes": ["Aligned by the mean electrostatic potential, HSE06's valence-band top lies 0.15 eV below r²SCAN's, and its conduction-band bottom 0.22 eV above r²SCAN's, whose gap is 0.83 eV with the supercell's settings. Unless it is said below, a deep level stays put while those edges move, so its depth changes by that edge's shift.", "The level (+2/0) takes more than one electron at once (negative U), and there the charge +1 lies 0.13 eV higher. The level (0/−2) takes more than one electron at once (negative U), and there the charge −1 lies 0.15 eV higher.", "At a charge of +2, its 4 nearest Ga (at first 2.42 Å away) move by up to 0.6 Å outwards and 0.5 Å inwards. At a charge of 0, one Ga atom nearby moves 1.1 Å, and then has 1 Ge at 2.45 Å, 1 Se at 2.56 Å and 1 Ga at 2.62 Å, while one other Ga atom moves 0.9 Å. At a charge of −2, one Ga atom nearby moves 1.9 Å, into the empty site, and then has 3 Ga at 2.44 to 2.59 Å and 1 Ge at 2.71 Å.", "At a charge of −1 the defect can capture a hole from the valence-band top, which frees 0.72 eV. The atoms then move, by 19.1 amu^½ Å in mass-weighted distance, and give 0.33 eV to phonons, so the emission peaks at 0.40 eV. Of that relaxation, 0.02 eV is the correction for the cell's size, mostly for the ions' polarisation beyond it. The motion and its forces are only those within the cell. By the forces that set off that motion, the phonons' mean energy is 8 meV, and so the Huang–Rhys factor is 39. That makes the band 0.12 eV wide at half its height in the cold, and 0.31 eV at 300 K. The two states' parabolas cross 0.12 eV up, which is the classical barrier to capture without light. Any error in HSE06's gap passes into these energies. This capture is at the level (0/−1), 0.72 eV above the valence-band top and 0.47 eV below the conduction-band bottom. That isn't among the levels above, since the state at a charge of −1 misses being stable by 0.15 eV where it comes nearest. In that state, with one unpaired electron and 48% of the atoms' spin on one Ge, three Ga and one Se, one Ga atom nearby moves 1.8 Å towards the site, and then has 3 Ga at 2.46 to 2.69 Å and 1 Ge at 2.69 Å. Stiff modes rule the phonons' mean energy, so the Huang–Rhys factor is a lower bound. In our tests in GaN, this method's emission peaks were 0.15 to 0.9 eV too low.", "That near the valence-band top, and at so high a charge, (+2/0) may not lie in the gap at all, given the error of the correction for the cell's size.", "With the Fermi level at the valence-band top, Se on Ge's site and a distant vacancy of Se together cost 0.9 eV less, so there this vacancy may turn into such a pair.", "At a charge of −2 it has in effect become Ga on Ge's site beside a vacancy of Ga. No barrier to that change was calculated, so a plain vacancy may persist, with other levels. Only the nearest neighbours are listed, so longer bonds may be left out.", "The remaining notes are on the crystal's structure and ground state.", "At its size, the gap in r²SCAN is typically 20 to 40% too narrow, by our tests, and can be under half the real one."]}, "run_times": {"this_property": ["Our DFT code, r²SCAN single point (8 atoms, 75 k-points): 15 s on 4 vCPUs (Intel Xeon).", "Our DFT code, HSE06 single point with band energies (8 atoms, 75 k-points, bands at 1 k-point): 26 s on 16 vCPUs (AMD EPYC).", "Our DFT code, r²SCAN single point with band energies (8 atoms, 5×5×5 k-mesh, bands at 4 k-points): 10 s on 4 vCPUs (AMD EPYC).", "Our DFT code, r²SCAN DFPT Γ-point phonons, permittivity and Born charges with their ground state (8 atoms, 147 k-points, further k-points of its own for the field's response): 79 s on 16 vCPUs (AMD EPYC).", "pydefect, finite-size charge corrections, 20 runs: 2 to 3 s each on 4 vCPUs, summing to 46 s.", "Its runs, timed or not, include those on the perfect crystal, and any on an element, but not those behind its hull of competing phases."]}}